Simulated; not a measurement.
{"series": "Permittivity and gap: perovskite SrTiO₃ with 1 Hf for Ti in 4 formula units, as a (hkl) film at −2% biaxial strain", "what_changes": "the film's plane", "about": "These values are gathered from the members' own records, and the series may have further members that aren't given here. A pair of members is compared in the methods that have both. The methods disagree on it if two put it in opposite orders, each by more than any stated margin, and it's otherwise too close to tell if one is within that margin. Signs are counted likewise. A percentage is null where the mean size is within the margin. Agreement between methods doesn't show that they're right.", "quantities": [{"quantity": "1000 over the static permittivity normal to the film", "methods_and_checks": ["DFT in VASP at 0 K, in small ordered cells, from structures that the learned potential PET-MAD proposed. Each functional has its own relaxations. A ferroelectric cell's permittivity is that of one frozen domain. So a dopant or strain that makes it more polar can lower it here, and yet raise it at room temperature, by bringing the Curie point nearer. No such permittivity has a check against measurements. Of the checks against measurements that bear on such cells, r²SCAN+rVV10 passed 2 and missed 4, as the members' records say. It missed the check of changes with doping and alloying. A doped cell is one arrangement in one shape of cell, either of which can decide the sign of a change. Undoped SrTiO₃ is slightly ferroelectric here in r²SCAN+rVV10 and PBEsol, but not in the LDA, so a change that undoes this can raise its permittivity. The real crystal isn't polar even when cold, because of its ions' quantum motion, which is left out here."], "members": [{"member": "(001)", "note": "By formal charges, its ions' shifts give a polarisation in µC/cm² of 11.2 in r²SCAN+rVV10, 11.7 in PBEsol and 10.1 in the LDA. Its own record lists a doubt.", "r²SCAN+rVV10": 25.0, "PBEsol": 24.3, "LDA": 23.7}, {"member": "(110)", "note": "By formal charges, its ions' shifts give a polarisation in µC/cm² of 8.2 in r²SCAN+rVV10, 9.3 in PBEsol and 6 in the LDA. Its own record lists a doubt.", "r²SCAN+rVV10": 14.9, "PBEsol": 15.5, "LDA": 9.1}, {"member": "(111)", "note": "By formal charges, its ions' shifts give a polarisation in µC/cm² of 6.2 in r²SCAN+rVV10, 7.5 in PBEsol and 5 in the LDA. Its own record lists a doubt.", "r²SCAN+rVV10": 3.9, "PBEsol": 2.5, "LDA": 5.8}], "agreement": {"margin": 0.4, "all methods": {"on_each_member's_sign": {"agree": 3, "disagree": 0}, "on_each_pair's_order": {"agree": 3, "disagree": 0}}, "PBEsol against r²SCAN+rVV10": {"on_each_member's_sign": {"agree": 3, "disagree": 0}, "on_each_pair's_order": {"agree": 3, "disagree": 0}, "mean_difference": -0.5, "mean_absolute_difference_as_percent_of_the_mean_size": 6.2, "mean_absolute_difference_in_changes_between_members_as_percent_of_their_mean_size": 9.5}, "LDA against r²SCAN+rVV10": {"on_each_member's_sign": {"agree": 3, "disagree": 0}, "on_each_pair's_order": {"agree": 3, "disagree": 0}, "mean_difference": -1.73, "mean_absolute_difference_as_percent_of_the_mean_size": 20.5, "mean_absolute_difference_in_changes_between_members_as_percent_of_their_mean_size": 36.5}}}, {"quantity": "1000 over the mean static permittivity", "methods_and_checks": ["DFT in VASP at 0 K, in small ordered cells, from structures that the learned potential PET-MAD proposed. Each functional has its own relaxations. A ferroelectric cell's permittivity is that of one frozen domain. So a dopant or strain that makes it more polar can lower it here, and yet raise it at room temperature, by bringing the Curie point nearer. No such permittivity has a check against measurements. Of the checks against measurements that bear on such cells, r²SCAN+rVV10 passed 2 and missed 4, as the members' records say. It missed the check of changes with doping and alloying. A doped cell is one arrangement in one shape of cell, either of which can decide the sign of a change. Undoped SrTiO₃ is slightly ferroelectric here in r²SCAN+rVV10 and PBEsol, but not in the LDA, so a change that undoes this can raise its permittivity. The real crystal isn't polar even when cold, because of its ions' quantum motion, which is left out here."], "members": [{"member": "(001)", "note": "By formal charges, its ions' shifts give a polarisation in µC/cm² of 11.2 in r²SCAN+rVV10, 11.7 in PBEsol and 10.1 in the LDA. Its own record lists a doubt.", "r²SCAN+rVV10": 13.2, "PBEsol": 10.2, "LDA": 14.4}, {"member": "(110)", "note": "By formal charges, its ions' shifts give a polarisation in µC/cm² of 8.2 in r²SCAN+rVV10, 9.3 in PBEsol and 6 in the LDA. Its own record lists a doubt.", "r²SCAN+rVV10": 7.2, "PBEsol": 6.9, "LDA": 6.6}, {"member": "(111)", "note": "By formal charges, its ions' shifts give a polarisation in µC/cm² of 6.2 in r²SCAN+rVV10, 7.5 in PBEsol and 5 in the LDA. Its own record lists a doubt.", "r²SCAN+rVV10": 5.3, "PBEsol": 3.5, "LDA": 6.8}], "agreement": {"margin": 0.4, "all methods": {"on_each_member's_sign": {"agree": 3, "disagree": 0}, "on_each_pair's_order": {"agree": 2, "disagree": 0, "too_close_to_tell": 1}}, "PBEsol against r²SCAN+rVV10": {"on_each_member's_sign": {"agree": 3, "disagree": 0}, "on_each_pair's_order": {"agree": 3, "disagree": 0}, "mean_difference": -1.7, "mean_absolute_difference_as_percent_of_the_mean_size": 19.8, "mean_absolute_difference_in_changes_between_members_as_percent_of_their_mean_size": 34.2}, "LDA against r²SCAN+rVV10": {"on_each_member's_sign": {"agree": 3, "disagree": 0}, "on_each_pair's_order": {"agree": 2, "disagree": 0, "too_close_to_tell": 1}, "mean_difference": 0.7, "mean_absolute_difference_as_percent_of_the_mean_size": 12.8, "mean_absolute_difference_in_changes_between_members_as_percent_of_their_mean_size": 26.6}}}, {"quantity": "the permittivity between fields of ±1 MV/cm normal to the film", "methods_and_checks": ["DFT in VASP at 0 K, in small ordered cells, from structures that the learned potential PET-MAD proposed. Each functional has its own relaxations. Of the checks against measurements that bear on such cells, r²SCAN+rVV10 passed none and missed 1, as the members' records say. A doped cell is one arrangement in one shape of cell, either of which can decide the sign of a change."], "members": [{"member": "(001)", "note": "Its own record lists a doubt.", "r²SCAN+rVV10": 40.2, "PBEsol": 41.3, "LDA": 43.1}, {"member": "(110)", "note": "The field switches it in every functional. Its own record lists a doubt.", "r²SCAN+rVV10": 202.0, "PBEsol": 216.0, "LDA": 184.0}, {"member": "(111)", "note": "The field switches it in every functional. Its own record lists a doubt.", "r²SCAN+rVV10": 191.0, "PBEsol": 153.0, "LDA": 161.0}], "agreement": {"margin": 5.5, "all methods": {"on_each_member's_sign": {"agree": 3, "disagree": 0}, "on_each_pair's_order": {"agree": 3, "disagree": 0}}, "PBEsol against r²SCAN+rVV10": {"on_each_member's_sign": {"agree": 3, "disagree": 0}, "on_each_pair's_order": {"agree": 3, "disagree": 0}, "mean_difference": -7.63, "mean_absolute_difference_as_percent_of_the_mean_size": 12.3, "mean_absolute_difference_in_changes_between_members_as_percent_of_their_mean_size": 32.1}, "LDA against r²SCAN+rVV10": {"on_each_member's_sign": {"agree": 3, "disagree": 0}, "on_each_pair's_order": {"agree": 3, "disagree": 0}, "mean_difference": -15.0, "mean_absolute_difference_as_percent_of_the_mean_size": 11.7, "mean_absolute_difference_in_changes_between_members_as_percent_of_their_mean_size": 20.3}}}, {"quantity": "the gap, in eV", "methods_and_checks": ["DFT in VASP at 0 K, in small ordered cells, from structures that the learned potential PET-MAD proposed. Each functional has its own relaxations, but for the hybrids and any G₀W₀, which are on the r²SCAN+rVV10 structures. Of the checks against measurements that bear on such cells, HSE06 passed 1 and missed none, as the members' records say. A doped cell is one arrangement in one shape of cell, either of which can decide the sign of a change."], "members": [{"member": "(001)", "note": "Its own record lists a doubt.", "r²SCAN+rVV10": 2.53, "PBEsol": 2.15, "LDA": 2.17, "HSE06": 3.67, "dielectric-dependent hybrid": 3.76}, {"member": "(110)", "note": "Its own record lists a doubt.", "r²SCAN+rVV10": 2.75, "PBEsol": 2.4, "LDA": 2.25, "HSE06": 3.9, "dielectric-dependent hybrid": 3.98}, {"member": "(111)", "note": "Its own record lists a doubt.", "r²SCAN+rVV10": 2.5, "PBEsol": 2.12, "LDA": 2.1, "HSE06": 3.63, "dielectric-dependent hybrid": 3.7}], "agreement": {"margin": 0.02, "all methods": {"on_each_member's_sign": {"agree": 3, "disagree": 0}, "on_each_pair's_order": {"agree": 3, "disagree": 0}}, "PBEsol against r²SCAN+rVV10": {"on_each_member's_sign": {"agree": 3, "disagree": 0}, "on_each_pair's_order": {"agree": 3, "disagree": 0}, "mean_difference": -0.37, "mean_absolute_difference_as_percent_of_the_mean_size": 14.3, "mean_absolute_difference_in_changes_between_members_as_percent_of_their_mean_size": 12.0}, "LDA against r²SCAN+rVV10": {"on_each_member's_sign": {"agree": 3, "disagree": 0}, "on_each_pair's_order": {"agree": 3, "disagree": 0}, "mean_difference": -0.42, "mean_absolute_difference_as_percent_of_the_mean_size": 16.2, "mean_absolute_difference_in_changes_between_members_as_percent_of_their_mean_size": 56.0}, "HSE06 against r²SCAN+rVV10": {"on_each_member's_sign": {"agree": 3, "disagree": 0}, "on_each_pair's_order": {"agree": 3, "disagree": 0}, "mean_difference": 1.14, "mean_absolute_difference_as_percent_of_the_mean_size": 44.0, "mean_absolute_difference_in_changes_between_members_as_percent_of_their_mean_size": 8.0}, "dielectric-dependent hybrid against r²SCAN+rVV10": {"on_each_member's_sign": {"agree": 3, "disagree": 0}, "on_each_pair's_order": {"agree": 3, "disagree": 0}, "mean_difference": 1.22, "mean_absolute_difference_as_percent_of_the_mean_size": 47.0, "mean_absolute_difference_in_changes_between_members_as_percent_of_their_mean_size": 12.0}}}]}